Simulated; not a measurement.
{"formula": "Ca4PSe2Br", "space_group": "P2/m", "property": "effective masses", "method": {"name": "r²SCAN+rVV10 without spin–orbit coupling or phonons, as the bare bands' conductivity masses, averaged over each edge's carriers at 300 K", "program": "The DFT code and BoltzTraP2 26.3.1", "known_error": "In our tests against HSE06 with spin–orbit coupling, r²SCAN's mean masses were 8% off for the electrons of 12 semiconductors and 13% off for the holes of nine, which were mostly too light."}, "notes": ["A carrier's mass is the harmonic mean over directions.", "The distance to the next band is the least at one k-point, among the states within 0.1 eV of the edge.", "The remaining notes are on the crystal's structure and ground state.", "The gap in r²SCAN+rVV10 is typically 20 to 30% too narrow, by our tests."], "structure": {"cell": {"a": 7.212, "b": 4.195, "c": 7.234, "beta": 108.8}, "sites": [["Ca", "2m", 0.2574, 0, 0.7741], ["Ca", "2n", 0.242, 0.5, 0.2309], ["P", "1a", 0, 0, 0], ["Se", "1e", 0.5, 0.5, 0], ["Se", "1g", 0.5, 0, 0.5], ["Br", "1f", 0, 0.5, 0.5]], "relaxed_in": "r²SCAN+rVV10", "starting_structure": "a calculated one from the Alexandria database"}, "values": {"electron_mass_mₑ": 0.42, "electron_masses_by_direction_mₑ": {"along b": 0.31, "along [101]": 0.32, "along [10−1]": 1.5}, "electron_density_of_states_mass_mₑ": 0.54, "effective_density_of_conduction_states_at_300_K_per_cm3": 9.9e+18, "conduction_bottom_at": "Γ", "distance_to_the_next_conduction_band_eV": 1.15, "hole_mass_mₑ": 0.63, "hole_masses_by_direction_mₑ": {"along b": 0.26, "at 4° from [101]": 1.6, "at 4° from [10−1]": 2.7}, "hole_density_of_states_mass_mₑ": 0.92, "effective_density_of_valence_states_at_300_K_per_cm3": 2.2e+19, "valence_top_at": "Γ", "distance_to_the_next_valence_band_eV": 0.13}, "ground_state": {"method": "r²SCAN+rVV10", "program": "dft", "energy_above_hull_meV_per_atom": 34, "magnetic_order": "none"}, "run_times": {"this_property": ["r²SCAN+rVV10 single point with band energies, 2 runs (8 atoms, 48 k-points): 10 s (bands at 14 k-points) and 19 s (bands at 78 k-points) on 4 vCPUs (Intel Xeon).", "r²SCAN+rVV10 single point with band energies, 4 runs (8 atoms, 48 k-points): from 8 s (bands at 285 k-points) to 16 s (bands at 320 k-points) on 16 vCPUs (Intel Xeon), summing to 41 s.", "BoltzTraP2, band interpolation and Boltzmann transport (8 atoms, 4 bands, 604 irreducible k-points): 23 s on 4 vCPUs (Intel Xeon).", "Together these used 14 vCPU-minutes."]}}